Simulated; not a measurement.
{"formula": "Li4P2O7", "space_group": "C2/c", "property": "Bader charges", "method": {"name": "r²SCAN, with Bader's analysis of the density", "program": "our DFT code", "known_error": "In our tests on over 100 crystals, our DFT code's and VASP's mean charges of an element differed by 0.01 e in the median, and by about 0.3 e at most, in perchlorates, where our DFT code's match a calculation with all the electrons."}, "notes": ["A Bader charge is not an oxidation state: in a salt it's usually smaller, and in an alloy it also counts how the atoms share the space.", "Our own script averages the atoms' charges, and gives any maximum of the density on a bond between two like atoms of a non-metal or metalloid to those atoms.", "The remaining notes are on the crystal's structure and ground state.", "The gap in r²SCAN is typically 20 to 30% too narrow, by our tests."], "values": {"mean_charges_e": {"Li": 0.91, "P": 3.88, "O": -1.63}, "mean_basin_volumes_Å3": {"Li": 3.2, "P": 2.8, "O": 17.9}}, "structure": {"cell": {"a": 12.98, "b": 5.104, "c": 8.974, "beta": 104.28}, "sites": [["Li", "8f", 0.0813, 0.1563, 0.0428], ["Li", "8f", 0.2346, 0.11, 0.8521], ["P", "8f", 0.1054, 0.3689, 0.3597], ["O", "4e", 0, 0.4976, 0.25], ["O", "8f", 0.0687, 0.1848, 0.4674], ["O", "8f", 0.1641, 0.3924, 0.9397], ["O", "8f", 0.1664, 0.2271, 0.2577]], "relaxed_in": "r²SCAN", "starting_structure": "a calculated one from the Materials Project"}, "ground_state": {"method": "r²SCAN", "program": "our DFT code", "energy_above_hull_meV_per_atom": 0, "magnetic_order": "none"}, "notes_on_the_results": {"notes": ["The remaining notes are on the crystal's structure and ground state.", "The crystal's relaxation began in space group P2_1/c with 52 atoms in the primitive cell, and ended within 0.03 Å of the higher symmetry of space group C2/c."]}, "run_times": {"this_property": ["Our DFT code, r²SCAN single point with Bader charges (26 atoms, 162 k-points): 12 s on 16 vCPUs (AMD EPYC)."]}}